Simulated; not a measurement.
{"formula": "CaPdBi3", "space_group": "Amm2", "property": "plasma frequency and Fermi velocity", "method": {"name": "r²SCAN+rVV10", "program": "The DFT code and BoltzTraP2 26.3.1", "known_error": "In our tests on 28 metals, its plasma frequencies missed the measured ones by 13% in the median and were mostly too high, most of all in the magnets Fe and FeSn, at 1.7 and 2.6 times the measured."}, "notes": ["BoltzTraP2 interpolated the bands from 621 irreducible k-points. The sums over the Fermi surface are at 300 K, without spin–orbit coupling. The plasma frequency is Drude's, unscreened. All electrons are taken to have one mean free path λ, which isn't calculated. Correlations that make electrons heavier are left out."], "structure": {"cell": {"a": 4.502, "b": 4.904, "c": 12.752}, "sites": [["Ca", "2a", 0, 0, 0], ["Pd", "2a", 0, 0, 0.3469], ["Bi", "2a", 0, 0, 0.7276], ["Bi", "2b", 0.5, 0, 0.2163], ["Bi", "2b", 0.5, 0, 0.4822]], "relaxed_in": "r²SCAN+rVV10", "starting_structure": "a calculated one from the Alexandria database"}, "values": {"plasma_frequency_eV": 3.89, "rms_fermi_velocity_1e5_m_per_s": 6.32, "resistivity_times_mean_free_path_1e-16_ohm_m2": 22.8, "lowest_plasma_frequency_eV": 2.83, "highest_plasma_frequency_eV": 4.95, "resistivity_times_mean_free_path_along_best_axis_1e-16_ohm_m2": 14.7, "resistivity_times_mean_free_path_along_worst_axis_1e-16_ohm_m2": 42.7}, "ground_state": {"method": "r²SCAN+rVV10", "program": "dft", "energy_above_hull_meV_per_atom": 84, "magnetic_order": "none"}, "notes_on_the_results": {"notes": ["The plasma frequency is 4.95 eV along a, 3.60 along b and 2.83 along c, with a root mean square of 3.89. On their own k-mesh, these sums have 0.41 states per eV and atom at the Fermi level.", "The resistivity times λ is 14.7 × 10⁻¹⁶ Ω m² along a, 25.2 along b and 42.7 along c, with a harmonic mean of 22.8."]}, "run_times": {"this_property": ["r²SCAN+rVV10 single point with band energies (5 atoms, 336 k-points, bands at 100 k-points): 23 s on 4 vCPUs (Intel Xeon).", "r²SCAN+rVV10 single point with band energies, 4 runs (5 atoms, 336 k-points): from 6 s (bands at 257 k-points) to 49 s (bands at 621 k-points) on 16 vCPUs, summing to 1.7 min.", "BoltzTraP2, band interpolation and Boltzmann transport, 3 runs (5 atoms, 5 bands): from 9 s (621 irreducible k-points) to 11 s (257 irreducible k-points) on 4 vCPUs (Intel Xeon), summing to 30 s.", "Together these used 30 vCPU-minutes."]}}